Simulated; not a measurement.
{"formula": "NbPdAl", "space_group": "I4mm", "property": "electric field gradients and quadrupole couplings", "method": {"name": "r²SCAN", "program": "our DFT code", "known_error": "In our tests on 74 crystals, 83 quadrupole couplings of various elements lay typically 10% from the measured ones, and within 25% four times in five, though small ones can be far off."}, "notes": ["The gradients are for atoms at rest. Vzz is the tensor's principal value of largest size. A coupling is the size of eQVzz/h, for the isotope's tabulated quadrupole moment Q (Stone, IAEA, INDC(NDS)-0833, 2021).", "The gradient at Pd is what is left of large parts that cancel. In our repeats of gradients over 0.3 × 10²¹ V/m² that passed our other checks, our DFT code's and VASP's sizes differed by over a quarter at 3 of 36 sites of Pd and 12 of 55 of Pt."], "caution": "Some of these results are doubtful; see the notes after them.", "structure": {"cell": {"a": 2.888, "c": 11.142}, "sites": [["Nb", "2a", 0, 0, 0], ["Pd", "2a", 0, 0, 0.3144], ["Al", "2a", 0, 0, 0.6734]], "relaxed_in": "r²SCAN", "starting_structure": "a calculated one from the Alexandria database"}, "values": {"sites": {"Nb": {"Vzz_1e21_V_per_m2": 2.31, "asymmetry": 0.0, "isotope": "93Nb", "quadrupole_coupling_size_MHz": 17.8, "highest_NQR_line_MHz": 2.97}, "Pd": {"Vzz_1e21_V_per_m2": 0.05, "asymmetry": 0.0, "isotope": "105Pd", "quadrupole_coupling_size_MHz": 0.811, "highest_NQR_line_MHz": 0.243}, "Al": {"Vzz_1e21_V_per_m2": -0.9, "asymmetry": 0.0, "Vzz_axis": "along c", "isotope": "27Al", "quadrupole_coupling_size_MHz": 3.19, "highest_NQR_line_MHz": 0.957}}}, "ground_state": {"method": "r²SCAN", "program": "our DFT code", "energy_above_hull_meV_per_atom": 17, "magnetic_order": "none"}, "notes_on_the_results": {"notes": ["By Löwdin's projections, Al's p orbital along the axis of Vzz holds 0.83 electrons, and the two across it 0.74 each on average. These counts move charge from anions to cations, so they compare only between sites with like neighbours, and to about 0.03 electron. In our tests an imbalance of under 0.2 electron followed the gradient poorly.", "At Nb and Pd, a coarser mesh of k-points may change the gradient by up to a quarter, or by 0.04 × 10²¹ V/m² where it is small."]}, "run_times": {"this_property": ["Our DFT code, r²SCAN single point with electric field gradients (3 atoms, 21,952 k-points): 20 s on 16 vCPUs (AMD EPYC).", "Our DFT code, r²SCAN single point with electric field gradients (3 atoms, 8,000 k-points): 24 s on 4 vCPUs (AMD EPYC).", "Our DFT code, r²SCAN single point (3 atoms, 4,608 k-points): 16 s on 4 vCPUs (AMD EPYC).", "Together these used 8.0 vCPU-minutes."]}}